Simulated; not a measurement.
{"formula": "Zr2VB6", "space_group": "P6/mmm", "property": "magnetic moments under pressure", "method": {"name": "r²SCAN, from cells of slightly less and more volume with the shape and atoms relaxed, at 0 K", "program": "dft", "known_error": "In our tests of r²SCAN on three strongly magnetic metals, the net moment's fall with pressure was within 12% of the measured one in two of them, but three times too small in YFe₂, and in 29 crystals whose d ln m/d ln V was 1 or more, another meta-GGA found no magnetic order in half, and typically differed by a factor of two in the rest."}, "notes": ["The remaining notes are on the crystal's structure and ground state.", "r²SCAN can give a metal moments that are too large, or that the real one lacks, and can choose the wrong order."], "values": {"log_moment_slope_with_log_volume": 2.63, "hydrostatic_bulk_modulus_GPa": 241}, "structure": {"cell": {"a": 5.369, "c": 3.457}, "sites": [["Zr", "2c", "1/3", "2/3", 0], ["V", "1a", 0, 0, 0], ["B", "6k", 0.3262, 0, 0.5]], "relaxed_in": "r²SCAN", "starting_structure": "a guess, made by putting other elements into a known structure and scaling its cell"}, "ground_state": {"method": "r²SCAN", "program": "dft", "energy_above_hull_meV_per_atom": 71, "magnetic_order": "antiferromagnetic"}, "notes_on_the_results": {"notes": ["With 2% less and more volume (steps of 0.02 in ln V), and the shape and atoms relaxed, in the same magnetic order, the pressure changes by +5.02 and −4.63 GPa, which is a bulk modulus of 241 GPa. Each 1% of volume changes a by 0.30% and c by 0.40%.", "The integral of the spin density's size, which is 0.14 μB per atom, changes by −5.11% when squeezed and by +5.41% when stretched, so d ln m/d ln V is 2.63."]}, "run_times": {"this_property": ["r²SCAN relaxation in a fixed cell, 6 runs (36 atoms, 252 k-points, spin-polarised): from 70 s to 2.0 min (both of those: 3 steps) on 16 vCPUs (Intel Xeon), summing to 9.7 min."]}}